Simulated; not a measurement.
{"formula": "CuAl", "space_group": "P4/nmm", "property": "plasma frequency and Fermi velocity", "method": {"name": "r²SCAN", "program": "The DFT code and BoltzTraP2 26.3.1", "known_error": "In our tests on 28 metals, its plasma frequencies missed the measured ones by 13% in the median and were mostly too high, most of all in the magnets Fe and FeSn, at 1.7 and 2.6 times the measured."}, "notes": ["BoltzTraP2 interpolated the bands from 354 irreducible k-points. The sums over the Fermi surface are at 300 K, without spin–orbit coupling. The plasma frequency is Drude's, unscreened. All electrons are taken to have one mean free path λ, which isn't calculated. Correlations that make electrons heavier are left out."], "caution": "The crystal's structure or ground state is in some doubt; see the notes after the results.", "structure": {"origin_choice": 2, "cell": {"a": 3.185, "c": 5.229}, "sites": [["Cu", "2c", 0.25, 0.25, 0.1314], ["Al", "2c", 0.25, 0.25, 0.6472]], "relaxed_in": "r²SCAN", "starting_structure": "a calculated one from the Alexandria database"}, "values": {"plasma_frequency_eV": 7.06, "rms_fermi_velocity_1e5_m_per_s": 10.7, "resistivity_times_mean_free_path_1e-16_ohm_m2": 11.1, "lowest_plasma_frequency_eV": 5.94, "highest_plasma_frequency_eV": 7.57, "resistivity_times_mean_free_path_along_best_axis_1e-16_ohm_m2": 10.0, "resistivity_times_mean_free_path_along_worst_axis_1e-16_ohm_m2": 14.2}, "ground_state": {"method": "r²SCAN", "program": "dft", "energy_above_hull_meV_per_atom": 93, "magnetic_order": "none"}, "notes_on_the_results": {"notes": ["The plasma frequency is 7.57 eV in the ab plane and 5.94 along c, with a root mean square of 7.06. On their own k-mesh, these sums have 0.22 states per eV and atom at the Fermi level.", "The resistivity times λ is 10.0 × 10⁻¹⁶ Ω m² in the ab plane and 14.2 along c, with a harmonic mean of 11.1.", "The remaining notes are on the crystal's structure and ground state.", "The crystal lies 93 meV per atom above another structure of this formula, a measured one (COD 9017528) in space group C2/m."]}, "run_times": {"this_property": ["r²SCAN single point with band energies, 3 runs (4 atoms, 810 k-points): from 7 s (bands at 144 k-points) to 9 s (bands at 320 k-points) on 4 vCPUs (AMD EPYC), summing to 24 s.", "BoltzTraP2, band interpolation and Boltzmann transport, 2 runs (4 atoms, 4 bands): 11 s (144 irreducible k-points) and 11 s (354 irreducible k-points) on 4 vCPUs (AMD EPYC).", "Together these used 3.1 vCPU-minutes."]}}